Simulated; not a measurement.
{"series": "Crystals in Cmcm with 2+2 Si and 2 X in the primitive cell: Hall coefficients", "what_changes": "the element X, and at times its site or the structure's type", "about": "These values are gathered from the members' own records, and the series may have further members that aren't given here. A pair of members is compared in the methods that have both. The methods disagree on it if two put it in opposite orders, each by more than any stated margin, and it's otherwise too close to tell if one is within that margin. Signs are counted likewise. A percentage is null where the mean size is within the margin. Agreement between methods doesn't show that they're right.", "quantities": [{"quantity": "the mean weak-field Hall coefficient at 295 K, for equal mean free paths, in 1e-10 m³/C", "methods_and_checks": ["Plane-wave PAW DFT, on perfect crystals at zero pressure, some of which may really be disordered, or stable only at another pressure or temperature. The main method is r²SCAN. Every method takes the main one's 0 K lattice. The transport is semiclassical, and the scattering isn't calculated: all states are assumed to have equal paths. The mean is a third of the Hall tensor's trace, and is negative for electrons. Our Hall coefficients missed their lab check, which was fixed beforehand for equal paths. In 15 nonmagnetic compounds at room temperature, two of them silicides and none an aluminide, the main method's differed from the measured ones by a median 59%, with one sign wrong, and 5 of 14 elements' signs were wrong too. For equal times the compounds' differed by 57%, with no sign wrong. With the phonons' own scattering they differed by 39%, with no sign wrong, in the 14 that gave a value. Most of the measurements are of films or were read off figures, and three doubtful ones were left out. Other studies of three of our worst misses, which we looked for only afterwards, differ from those used by up to tenfold and lie nearer to ours, so these figures may overstate our errors up to twofold."], "members": [{"member": "TiSi2 (Cmcm)", "note": "For a field along at least one axis, the Hall coefficient's sign depends on the scattering. In r²SCAN its bands' parts of the mean Hall coefficient for equal paths nearly cancel, so unequal scattering could change even its sign. In r²SCAN its ρλ differs 2.3-fold between directions, so a polycrystal's Hall coefficient can lie far from this mean.", "r²SCAN": -3.28, "PBEsol": -3.22, "LAK": -3.31, "HSE06": -3.08}, {"member": "ZrSi2 (Cmcm)", "note": "For a field along at least one axis, the Hall coefficient's sign depends on the scattering. In r²SCAN its ρλ differs 2.2-fold between directions, so a polycrystal's Hall coefficient can lie far from this mean.", "r²SCAN": -14.6, "PBEsol": -13.9, "LAK": -14.6, "HSE06": -14.7, "r²SCAN with spin–orbit coupling": -14.6}, {"member": "HfSi2 (Cmcm)", "note": "In r²SCAN its ρλ differs 2.4-fold between directions, so a polycrystal's Hall coefficient can lie far from this mean.", "r²SCAN": -16.1, "PBEsol": -15.2, "LAK": -16.0, "HSE06": -16.3, "r²SCAN with spin–orbit coupling": -16.6}], "agreement": {"margin": 0.05, "all methods": {"on_each_member's_sign": {"agree": 3, "disagree": 0}, "on_each_pair's_order": {"agree": 3, "disagree": 0}}, "PBEsol against r²SCAN": {"on_each_member's_sign": {"agree": 3, "disagree": 0}, "on_each_pair's_order": {"agree": 3, "disagree": 0}, "mean_difference": 0.553, "mean_absolute_difference_as_percent_of_the_mean_size": 4.9, "mean_absolute_difference_in_changes_between_members_as_percent_of_their_mean_size": 6.6}, "LAK against r²SCAN": {"on_each_member's_sign": {"agree": 3, "disagree": 0}, "on_each_pair's_order": {"agree": 3, "disagree": 0}, "mean_difference": 0.0233, "mean_absolute_difference_as_percent_of_the_mean_size": 0.4, "mean_absolute_difference_in_changes_between_members_as_percent_of_their_mean_size": 1.0}, "HSE06 against r²SCAN": {"on_each_member's_sign": {"agree": 3, "disagree": 0}, "on_each_pair's_order": {"agree": 3, "disagree": 0}, "mean_difference": -0.0333, "mean_absolute_difference_as_percent_of_the_mean_size": 1.5, "mean_absolute_difference_in_changes_between_members_as_percent_of_their_mean_size": 3.1}, "r²SCAN with spin–orbit coupling against r²SCAN": {"on_each_member's_sign": {"agree": 2, "disagree": 0}, "on_each_pair's_order": {"agree": 1, "disagree": 0}, "mean_difference": -0.25, "mean_absolute_difference_as_percent_of_the_mean_size": 1.6, "mean_absolute_difference_in_changes_between_members_as_percent_of_their_mean_size": 33.3}}}, {"quantity": "the mean weak-field Hall coefficient at 295 K, for equal relaxation times, in 1e-10 m³/C", "methods_and_checks": ["Plane-wave PAW DFT, on perfect crystals at zero pressure, some of which may really be disordered, or stable only at another pressure or temperature. The main method is r²SCAN. Every method takes the main one's 0 K lattice. The transport is semiclassical, and the scattering isn't calculated: all states are assumed to have equal times. The mean is a third of the Hall tensor's trace, and is negative for electrons. Our Hall coefficients missed their lab check, which was fixed beforehand for equal paths. In 15 nonmagnetic compounds at room temperature, two of them silicides and none an aluminide, the main method's differed from the measured ones by a median 59%, with one sign wrong, and 5 of 14 elements' signs were wrong too. For equal times the compounds' differed by 57%, with no sign wrong. With the phonons' own scattering they differed by 39%, with no sign wrong, in the 14 that gave a value. Most of the measurements are of films or were read off figures, and three doubtful ones were left out. Other studies of three of our worst misses, which we looked for only afterwards, differ from those used by up to tenfold and lie nearer to ours, so these figures may overstate our errors up to twofold."], "members": [{"member": "TiSi2 (Cmcm)", "note": "For a field along at least one axis, the Hall coefficient's sign depends on the scattering. In r²SCAN its bands' parts of the mean Hall coefficient for equal paths nearly cancel, so unequal scattering could change even its sign. In r²SCAN its ρλ differs 2.3-fold between directions, so a polycrystal's Hall coefficient can lie far from this mean.", "r²SCAN": -6.35, "PBEsol": -6.19, "LAK": -6.29, "HSE06": -6.63}, {"member": "ZrSi2 (Cmcm)", "note": "For a field along at least one axis, the Hall coefficient's sign depends on the scattering. In r²SCAN its ρλ differs 2.2-fold between directions, so a polycrystal's Hall coefficient can lie far from this mean.", "r²SCAN": -12.1, "PBEsol": -11.6, "LAK": -12.1, "HSE06": -12.1, "r²SCAN with spin–orbit coupling": -12.1}, {"member": "HfSi2 (Cmcm)", "note": "In r²SCAN its ρλ differs 2.4-fold between directions, so a polycrystal's Hall coefficient can lie far from this mean.", "r²SCAN": -13.0, "PBEsol": -12.5, "LAK": -12.8, "HSE06": -13.0, "r²SCAN with spin–orbit coupling": -12.8}], "agreement": {"margin": 0.05, "all methods": {"on_each_member's_sign": {"agree": 3, "disagree": 0}, "on_each_pair's_order": {"agree": 3, "disagree": 0}}, "PBEsol against r²SCAN": {"on_each_member's_sign": {"agree": 3, "disagree": 0}, "on_each_pair's_order": {"agree": 3, "disagree": 0}, "mean_difference": 0.387, "mean_absolute_difference_as_percent_of_the_mean_size": 3.7, "mean_absolute_difference_in_changes_between_members_as_percent_of_their_mean_size": 5.1}, "LAK against r²SCAN": {"on_each_member's_sign": {"agree": 3, "disagree": 0}, "on_each_pair's_order": {"agree": 3, "disagree": 0}, "mean_difference": 0.0867, "mean_absolute_difference_as_percent_of_the_mean_size": 0.8, "mean_absolute_difference_in_changes_between_members_as_percent_of_their_mean_size": 3.0}, "HSE06 against r²SCAN": {"on_each_member's_sign": {"agree": 3, "disagree": 0}, "on_each_pair's_order": {"agree": 3, "disagree": 0}, "mean_difference": -0.0933, "mean_absolute_difference_as_percent_of_the_mean_size": 0.9, "mean_absolute_difference_in_changes_between_members_as_percent_of_their_mean_size": 4.2}, "r²SCAN with spin–orbit coupling against r²SCAN": {"on_each_member's_sign": {"agree": 2, "disagree": 0}, "on_each_pair's_order": {"agree": 1, "disagree": 0}, "mean_difference": 0.1, "mean_absolute_difference_as_percent_of_the_mean_size": 0.8, "mean_absolute_difference_in_changes_between_members_as_percent_of_their_mean_size": 22.2}}}, {"quantity": "the mean weak-field Hall coefficient at 295 K, for the phonons' own scattering, in 1e-10 m³/C", "methods_and_checks": ["Plane-wave PAW DFT, on perfect crystals at zero pressure, some of which may really be disordered, or stable only at another pressure or temperature. The main method is r²SCAN. The linearised Boltzmann equation was solved at 295 K, at each functional's own 0 K lattice and without spin–orbit coupling, with harmonic phonons and their couplings from density-functional perturbation theory. It leaves out thermal expansion, anharmonicity, defects and all other scattering. The mean is a third of the Hall tensor's trace, and is negative for electrons. Our Hall coefficients missed their lab check, which was fixed beforehand for equal paths. In 15 nonmagnetic compounds at room temperature, two of them silicides and none an aluminide, the main method's differed from the measured ones by a median 59%, with one sign wrong, and 5 of 14 elements' signs were wrong too. For equal times the compounds' differed by 57%, with no sign wrong. With the phonons' own scattering they differed by 39%, with no sign wrong, in the 14 that gave a value. Most of the measurements are of films or were read off figures, and three doubtful ones were left out. Other studies of three of our worst misses, which we looked for only afterwards, differ from those used by up to tenfold and lie nearer to ours, so these figures may overstate our errors up to twofold."], "members": [{"member": "TiSi2 (Cmcm)", "note": "In r²SCAN its ρλ differs 2.3-fold between directions, so a polycrystal's Hall coefficient can lie far from this mean.", "r²SCAN": -6.86}, {"member": "ZrSi2 (Cmcm)", "note": "In r²SCAN its ρλ differs 2.2-fold between directions, so a polycrystal's Hall coefficient can lie far from this mean.", "r²SCAN": -12.4}, {"member": "HfSi2 (Cmcm)", "note": "In r²SCAN its ρλ differs 2.4-fold between directions, so a polycrystal's Hall coefficient can lie far from this mean.", "r²SCAN": -13.5}]}, {"quantity": "the transverse magnetoresistance at 295 K, in 10 T and for a path of 10 nm, in %", "methods_and_checks": ["Plane-wave PAW DFT, on perfect crystals at zero pressure, some of which may really be disordered, or stable only at another pressure or temperature. The main method is r²SCAN. Every method takes the main one's 0 K lattice. The transport is semiclassical, and the scattering isn't calculated: all states are assumed to have equal paths. It's a mean over three axes at right angles, and has no lab check."], "members": [{"member": "TiSi2 (Cmcm)", "r²SCAN": 2.4, "PBEsol": 2.5, "LAK": 2.3, "HSE06": 2.5}, {"member": "ZrSi2 (Cmcm)", "r²SCAN": 1.6, "PBEsol": 1.5, "LAK": 1.5, "HSE06": 1.5, "r²SCAN with spin–orbit coupling": 1.7}, {"member": "HfSi2 (Cmcm)", "r²SCAN": 2.0, "PBEsol": 1.9, "LAK": 2.0, "HSE06": 2.0, "r²SCAN with spin–orbit coupling": 2.0}], "agreement": {"margin": 0.01, "all methods": {"on_each_member's_sign": {"agree": 3, "disagree": 0}, "on_each_pair's_order": {"agree": 3, "disagree": 0}}, "PBEsol against r²SCAN": {"on_each_member's_sign": {"agree": 3, "disagree": 0}, "on_each_pair's_order": {"agree": 3, "disagree": 0}, "mean_difference": -0.0333, "mean_absolute_difference_as_percent_of_the_mean_size": 5.0, "mean_absolute_difference_in_changes_between_members_as_percent_of_their_mean_size": 25.0}, "LAK against r²SCAN": {"on_each_member's_sign": {"agree": 3, "disagree": 0}, "on_each_pair's_order": {"agree": 3, "disagree": 0}, "mean_difference": -0.0667, "mean_absolute_difference_as_percent_of_the_mean_size": 3.3, "mean_absolute_difference_in_changes_between_members_as_percent_of_their_mean_size": 12.5}, "HSE06 against r²SCAN": {"on_each_member's_sign": {"agree": 3, "disagree": 0}, "on_each_pair's_order": {"agree": 3, "disagree": 0}, "mean_difference": 0.0, "mean_absolute_difference_as_percent_of_the_mean_size": 3.3, "mean_absolute_difference_in_changes_between_members_as_percent_of_their_mean_size": 25.0}, "r²SCAN with spin–orbit coupling against r²SCAN": {"on_each_member's_sign": {"agree": 2, "disagree": 0}, "on_each_pair's_order": {"agree": 1, "disagree": 0}, "mean_difference": 0.05, "mean_absolute_difference_as_percent_of_the_mean_size": 2.8, "mean_absolute_difference_in_changes_between_members_as_percent_of_their_mean_size": 25.0}}}]}